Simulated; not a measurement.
{"formula": "Bi2NiRuO8", "space_group": "Cmmm", "property": "altermagnetism and spin splitting", "method": {"name": "r²SCAN+U (U = 2.4 eV on Ni)", "program": "dft", "known_error": "Its classing of a given order agreed with a second analysis for all 137 antiferromagnets in our tests, so it is as sure as the calculated order and structure."}, "notes": ["These values belong to the calculated collinear order, which may well not be the real one, and another order would have others.", "The values leave out spin–orbit coupling.", "The remaining notes are on the crystal's structure and ground state.", "The magnetic orders were compared without spin–orbit coupling, which is strong on Ru, and can change which is lowest.", "r²SCAN+U can choose the wrong magnetic order, or give one to a crystal that really has none."], "caution": "The crystal's structure or ground state is in some doubt; see the notes after the results.", "structure": {"cell": {"a": 6.623, "b": 6.685, "c": 6.612}, "sites": [["Bi", "4k", 0, 0, 0.246], ["Ni", "2b", 0.5, 0, 0], ["Ru", "2c", 0.5, 0, 0.5], ["O", "4i", 0, 0.2033, 0], ["O", "4j", 0, 0.2071, 0.5], ["O", "8o", 0.3179, 0, 0.2627]], "relaxed_in": "r²SCAN+U (U = 2.4 eV on Ni)", "starting_structure": "a calculated one from the Alexandria database"}, "values": {"is_altermagnet": false, "largest_spin_moment_within_a_sphere_μB": 1.65}, "ground_state": {"method": "r²SCAN+U", "program": "dft", "energy_above_hull_meV_per_atom": 55, "magnetic_order": "antiferromagnetic"}, "notes_on_the_results": {"notes": ["In the calculated order, spins are opposed in all of the Ni–Ru pairs at 3.31 Å and in half of the Ni–Ni pairs at 4.71 Å. The real crystal's pattern can be another.", "It isn't an altermagnet, since a translation takes one spin's atoms to the other's, which makes the two spins' bands the same at every k-point. None of the orders that were searched is one.", "The remaining notes are on the crystal's structure and ground state.", "In its magnetic order, a distortion shifts atoms by up to 0.03 Å, which is averaged out in the structure that is given.", "The crystal has moments on Ru, which has no U, and in our tests on such compounds so narrow a gap in r²SCAN+U was typically a seventh of HSE06's."]}}